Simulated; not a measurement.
{"formula": "Nd4MnOSe6", "space_group": "P6_3mc", "property": "refractive index and optical absorption", "method": {"name": "r²SCAN by independent particles, moved to HSE06's gap, without excitons, local fields, phonons or spin–orbit coupling", "program": "our DFT code", "known_error": "We have no test on magnets or with 4f electrons held in the core, and in our tests on 54 other crystals with direct gaps over 1.2 eV, it missed the refractive index measured below the gap by 3% on average."}, "notes": ["In a magnet one shift for all transitions is crude, and those within an ion's own shell, which colour many such crystals, are missing. The 4f electrons of Nd are held in the core, so every transition from or to them is missing, and the real crystal can absorb light below these onsets.", "The onsets share the error of HSE06's gap. In our tests on eight chalcogenides of divalent manganese, HSE06 missed the measured gap by 0.3 eV on average, and was about 1 eV too narrow in the one oxide.", "Coordinates of k are in the reciprocal axes of the conventional cell.", "The remaining notes are on the crystal's structure and ground state.", "Nd is calculated as trivalent, with its 4f electrons held in the core, so their moment and levels are left out. Its PAW file is pslibrary's, regenerated with an added f projector that was set by agreement with VASP.", "r²SCAN can choose the wrong magnetic order, or give one to a crystal that really has none."], "caution": "The crystal's structure or ground state is in some doubt; see the notes after the results.", "values": {"refractive_index_at_long_wavelengths": 2.71, "electronic_permittivity": 7.36, "refractive_index_at_589_nm": 2.93, "refractive_index_at_589_nm_by_polarisation": {"across c": 2.9, "along c": 2.98}, "birefringence_at_long_wavelengths": 0.058, "birefringence_at_589_nm": 0.082, "abbe_number": 9.0, "onset_of_direct_absorption_at_1_per_μm_eV": 2.82, "onset_above_band_gap_eV": 0.06, "onset_of_direct_absorption_at_10_per_μm_eV": 3.44, "direct_absorption_at_589_nm_per_μm": 0, "efficiency_of_an_ideal_solar_cell_0.5_μm_thick_by_direct_absorption_percent": 6.5}, "structure": {"cell": {"a": 9.671, "c": 7.012}, "sites": [["Nd", "2b", "1/3", "2/3", 0], ["Nd", "6c", 0.2008, 0.7992, 0.454], ["Mn", "2a", 0, 0, 0.2851], ["O", "2b", "1/3", "2/3", 0.3355], ["Se", "6c", 0.1266, 0.8734, 0.0587], ["Se", "6c", 0.4689, 0.5311, 0.7381]], "relaxed_in": "r²SCAN", "starting_structure": "a measured one from the Crystallography Open Database"}, "ground_state": {"method": "r²SCAN", "program": "our DFT code", "energy_above_hull_meV_per_atom": 18, "magnetic_order_without_4f_moments": "antiferromagnetic"}, "notes_on_the_results": {"notes": ["Every transition is moved up by 0.73 eV, which makes the least direct gap 2.82 eV, as in HSE06. The band gap in HSE06 is 2.76 eV, and without phonons nothing is absorbed between the two.", "The transition across r²SCAN's least direct gap, at a point near k = (0.33, 0, 0.39), is forbidden or nearly so: its Kane energy 2|p|²/m is under 0.01 eV. The first transition at that point whose mean Kane energy is 1 eV or more lies 1.49 eV higher.", "Up to 10 eV, the mean ε₂, smoothed by 0.1 eV, has a peak of 13 at 5.2 eV.", "Sunlight (AM1.5G) offers 3.4 mA/cm² above the band gap of 2.76 eV, of which a film 500 nm thick on a mirror, with no reflection at its front, absorbs 2.9 by direct transitions. With only the radiative loss of a perfect absorber with that gap, a film's efficiency would be 6.5%.", "The remaining notes are on the crystal's structure and ground state.", "Without a U, the gap in r²SCAN of a compound with moments on an open d shell can be several times too narrow."]}, "run_times": {"this_property": ["Our DFT code, HSE06 single point with band energies (24 atoms, 3×3×3 k-mesh, bands at 6 k-points, spin-polarised): 14 min on 32 vCPUs (AMD EPYC).", "Our DFT code, r²SCAN single point with independent-particle optics (24 atoms, 96 k-points, 316 bands, k·p interpolation between the k-points, spin-polarised): 3.3 min on 16 vCPUs (AMD EPYC).", "Our DFT code, r²SCAN single point with independent-particle optics (24 atoms, 96 k-points, 1 k-point for the optics, 91 empty bands, spin-polarised): 2.2 min on 16 vCPUs (AMD EPYC).", "Together these used 9.2 vCPU-hours."]}}